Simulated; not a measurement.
{"formula": "Y3Ni7Rh2", "space_group": "R-3m", "property": "magnetic ordering temperature, exchange couplings and magnons", "method": {"name": "r²SCAN linear response, with a classical Monte Carlo", "program": "The DFT code and UppASD 6.0.2"}, "notes": ["The spins are turned slightly, with all the electrons free to relax, and the energy is mapped on E = −Σ J e·e over pairs of unit vectors, so a positive J favours parallel spins.", "The Curie–Weiss temperature is much rougher than an ordering temperature, and can have the wrong sign where couplings compete.", "A coupling's neighbours are the number of such pairs that an atom of its first site has, on average.", "An element's sites are numbered as they come in the structure."], "caution": "Some of these results are doubtful; see the notes after them.", "values": {"curie_temperature_K": 234, "mean_field_temperature_K": 328, "curie_weiss_temperature_K": 308, "model_keeps_the_order": true, "magnon_bandwidth_meV": 641, "spin_wave_stiffness_meV_Å2": 756, "exchange_stiffness_pJ_per_m": 4.9, "mean_spins_with_what_they_induce_μB": {"Ni2": 0.32, "Rh": 0.47}, "chief_couplings": [{"pair": "Ni2–Ni2", "distance_Å": 2.49, "neighbours": 4, "J_meV": 5.5}, {"pair": "Ni2–Ni2", "distance_Å": 4.32, "neighbours": 2, "J_meV": 0.9}, {"pair": "Ni2–Ni2", "distance_Å": 4.32, "neighbours": 4, "J_meV": 0.5}, {"pair": "Ni2–Rh", "distance_Å": 2.52, "neighbours": 1, "J_meV": 7.4}, {"pair": "Ni2–Rh", "distance_Å": 2.57, "neighbours": 1, "J_meV": 7.2}, {"pair": "Ni2–Rh", "distance_Å": 4.33, "neighbours": 2, "J_meV": 1.5}, {"pair": "Ni2–Rh", "distance_Å": 4.36, "neighbours": 2, "J_meV": 1.1}, {"pair": "Rh–Rh", "distance_Å": 2.88, "neighbours": 3, "J_meV": 14.0}, {"pair": "Rh–Rh", "distance_Å": 4.98, "neighbours": 6, "J_meV": 2.7}]}, "structure": {"cell": {"a": 4.98, "c": 24.829}, "sites": [["Y", "3a", 0, 0, 0], ["Y", "6c", 0, 0, 0.139], ["Ni", "3b", 0, 0, 0.5], ["Ni", "18h", 0.1667, 0.8333, 0.2487], ["Rh", "6c", 0, 0, 0.3322]], "relaxed_in": "r²SCAN", "starting_structure": "a calculated one from the Alexandria database"}, "ground_state": {"method": "r²SCAN", "program": "dft", "energy_above_hull_meV_per_atom": 71, "magnetic_order": "ferromagnetic", "kind_of_order_is_decided_in_this_method": false}, "notes_on_the_results": {"notes": ["In this calculation it is a metal. The moments on Y2 (0.14 μB) and Ni1 (0.17 μB) count as induced, and not as spins. Induced moments are by Hirshfeld's partitioning.", "All of one atom's couplings add up to: Ni2 +55.0, Rh +120 meV. The model fades them out between 12 and 24 Å, and each sum is of the faded ones, though the chief couplings are given whole.", "In the model this order is stable against every small turn, so no spiral, canting or other order lies lower.", "Moments this small change their size as they turn, which the model leaves out, so the temperatures may be wrong by a factor of two or more.", "The magnons are from linear spin-wave theory without anisotropy. Their stiffness is the geometric mean of three principal values that run from 550 to 880 meV Å². The higher magnons would be broadened by the electrons' spin flips. The model holds these small moments at a fixed size, so its magnons may be far off.", "The response is on a k-mesh of 500 points, with a smearing of 0.1 eV.", "A metal's distant couplings converge slowly. In our test on 142 metals of up to 16 atoms, by the force theorem, a k-mesh 1.5 times as fine, with the couplings faded out by 36 Å, changed the mean-field temperature by a median 1%. It changed those stiffnesses and magnon speeds that we would give as values by a median 3%, and one in ten by over 14%, and it reversed the order's stability against small turns in 9 of the metals.", "The remaining notes are on the crystal's structure and ground state.", "The magnetic order is undecided, since the lowest states are too close to rank with confidence. DFT often gives a metal weak moments that the real one lacks, so this one's may not be real.", "The ground state leaves out spin–orbit coupling, which is strong on Rh, and can change or remove the moments, and with them the order and any gap."]}, "run_times": {"this_property": ["r²SCAN single point (12 atoms, 108 k-points, spin-polarised, light settings): 21 s on 4 vCPUs (Intel Xeon).", "r²SCAN single point with exchange couplings (12 atoms, 500 k-points, spin-polarised): 3.7 min on 16 vCPUs (Intel Xeon).", "UppASD, classical Heisenberg Monte Carlo temperature scan with the model's ground state and spin waves (8 spins and 10,334 couplings per cell, supercells of some thousands of spins): 7.2 min on 4 vCPUs (AMD EPYC).", "Together these used 89 vCPU-minutes."]}}